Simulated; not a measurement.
{"formula": "Ti3Au2Ga3", "space_group": "Immm", "property": "Bader charges", "method": {"name": "r²SCAN, with Bader's analysis of the density", "program": "our DFT code", "known_error": "In our tests on over 100 crystals, our DFT code's and VASP's mean charges of an element differed by 0.01 e in the median, and by about 0.3 e at most, in perchlorates, where our DFT code's match a calculation with all the electrons."}, "notes": ["Sites are numbered by element in the order of the structure's list, and are given only where an element's atoms differ by 0.05 e or more.", "A Bader charge is not an oxidation state: in a salt it's usually smaller, and in an alloy it also counts how the atoms share the space.", "Our own script averages the atoms' charges, and gives any maximum of the density on a bond between two like atoms of a non-metal or metalloid to those atoms.", "Electrons between the atoms, as in an electride, count as an atom's unless the density has a maximum there.", "The values leave out spin–orbit coupling."], "values": {"mean_charges_e": {"Ti": 1.11, "Au": -0.78, "Ga": -0.58}, "charges_of_unlike_sites_e": {"Ti1": 0.9, "Ti2": 1.21, "Ga1": -0.75, "Ga2": -0.5}, "mean_basin_volumes_Å3": {"Ti": 11.7, "Au": 20.6, "Ga": 17.7}}, "structure": {"cell": {"a": 3.739, "b": 4.166, "c": 16.623}, "sites": [["Ti", "2a", 0, 0, 0], ["Ti", "4j", 0.5, 0, 0.1273], ["Au", "4i", 0, 0, 0.2666], ["Ga", "2c", 0.5, 0.5, 0], ["Ga", "4j", 0.5, 0, 0.385]], "relaxed_in": "r²SCAN", "starting_structure": "a calculated one from the Alexandria database"}, "ground_state": {"method": "r²SCAN", "program": "our DFT code", "energy_above_hull_meV_per_atom": 79, "magnetic_order": "none"}, "run_times": {"this_property": ["Our DFT code, r²SCAN single point with Bader charges (8 atoms, 675 k-points): 32 s on 4 vCPUs (AMD EPYC)."]}}